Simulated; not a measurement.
{"material": "amorphous SiO₂/largely crystalline HfO₂ with an oxide layer of 75% W and 25% Nb", "family": "dipole layers between amorphous silica and largely crystalline hafnia", "design": {"dopant": "W", "codopant": "Nb", "share": 25}, "added_cations_1e14_per_cm2": {"Nb": 1.81, "W": 5.44}, "method": "Learned potentials made this structure. NEP89 quenched the two films, and PET-MAD relaxed them, and then, with every mass set to 25 u, melted the middle of the stack at 5000 K, held it at 3200 K for 4.5 ps, cooled it to 1400 K in 9 ps and then to 100 K, and relaxed it. r²SCAN at 500 eV (PAW, Γ point, dipole correction) then relaxed it for up to 12 steps, towards 0.12 eV/Å. Atoms tagged 0 stayed where the potentials put them, and those tagged 2 moved as one body. The undoped stacks' and crystalline oxides' values were calculated beforehand in the DFT code, with the same PAW files. A threshold shift is the vacuum step of a blank, which is the same stack with a layer of HfO₂, less this stack's.", "check_against_measurements": "This method missed its check: for six elements, differences between mean shifts were 0.32 V off, where 0.25 was allowed and predicting no change gives 0.44. That supports a large change's direction, and not its size. The other quantities are unchecked. No measured shift was compared for Nb. No measured shift was compared for W.", "limits": "There is no silicon channel, gate metal or fixed charge, and the layer was put at the interface by hand. The potentials have no explicit long-range electrostatics. PET-MAD's energies favour large dipoles more than r²SCAN's do, so it probably exaggerates differences between layers. The slab's free faces can set its gap. The melt's height is fixed by an assumed volume for each oxide, which the added thickness mostly repeats.", "note": "This is one small glass. Its step scatters from glass to glass by 0.6 to 1.2 V, depending on the layer, so only the mean of many is a prediction. A state's shares are as the DFT code divides it among the atoms, and another division would give other shares.", "zero_of_the_shifts": "The blank only adds HfO₂ to HfO₂, which should shift nothing, yet its vacuum step lies 0.26 ± 0.05 V from that of the stack with no layer, for an unknown cause. So the zero of these shifts is unsure by about that much, and those from the blank were mostly more negative than the measured ones. This layer's mean shift is negative from the blank and positive from the stack with no layer, so the calculation doesn't show which way it moves a threshold.", "threshold_shift_of_all_cells_V": {"mean": -0.154, "standard_error": 0.077, "cells": 127, "mean_from_the_stack_with_no_layer": 0.11}, "r2SCAN": {"vacuum_step_hafnia_less_silica_eV": -2.853, "slab_gap_eV": 2.332, "highest_filled_state_shares": {"O": 0.96, "Si": 0.03, "Hf": 0.0, "W": 0.0, "Nb": 0.0}, "lowest_empty_state_shares": {"O": 0.33, "Si": 0.0, "Hf": 0.02, "W": 0.11, "Nb": 0.55}, "threshold_shift_V": 1.937, "largest_force_left_eV_per_angstrom": 0.117, "dopants": {"Nb": {"effective_coordination_number": 5.13, "oxygen_bond_angstrom": 1.946, "share_of_its_oxygens_on_Si": 0.2, "share_of_its_oxygens_on_Hf": 0.4}, "W": {"effective_coordination_number": 4.27, "oxygen_bond_angstrom": 1.825, "share_of_its_oxygens_on_Si": 0.18, "share_of_its_oxygens_on_Hf": 0.46}}, "Si_O_Si_bridges": 43, "oxygens_on_one_Si": 10, "O_O_bonds": 0}, "structure_from_the_learned_potentials": {"cell_angstrom": [10.5, 10.5, 31.0], "elements": "O O O O O O O O O O Si O O Si O Si O Si Si Si O O Si O Si Si O O O O O O O O O Si Si Si Si O O O O Si Si Si Si O O O O O O Si O Si Si Si O Si Si O O O Si O O O O O O O O O Hf O O Hf O O O O Hf Hf O Hf Hf O O O O O O O Hf Hf Hf O O O Hf O O O O Hf O O O O O Hf Hf O O O O Hf O O O Hf Hf O O Hf Hf O O O Hf O Hf O O Hf Hf O Hf O Hf O O O O O W W O O O O O W O O O O O O O O W Nb Nb W O W O O O O O O O", "tags": "1111110101100110011011001100011111101000000011001010110101000101010000002122121222221111211211111221122111122212122222112121221122222111112122111111111111111111111111111111111", "positions_angstrom": [[2.386, 4.098, 11.309], [8.142, 0.804, 15.451], [8.88, 9.75, 10.716], [0.939, 10.307, 10.746], [10.238, 4.143, 10.609], [7.921, 2.539, 13.318], [4.453, 9.65, 6.955], [9.738, 8.176, 12.832], [8.537, 1.467, 6.506], [9.091, 6.363, 11.289], [3.69, 4.965, 11.621], [7.376, 3.233, 5.193], [0.946, 4.693, 7.195], [1.682, 0.73, 11.829], [5.724, 0.252, 10.833], [6.876, 3.673, 9.117], [5.668, 2.308, 6.718], [4.784, 0.578, 12.149], [1.137, 3.368, 10.64], [7.638, 4.477, 6.234], [7.618, 4.589, 10.194], [6.987, 2.108, 9.549], [7.037, 1.801, 5.978], [3.736, 7.984, 9.014], [1.153, 1.306, 14.617], [10.136, 10.152, 9.776], [4.227, 7.091, 6.607], [0.634, 2.072, 6.786], [2.06, 8.692, 7.088], [3.526, 6.686, 15.472], [5.094, 4.223, 11.881], [3.841, 5.849, 10.292], [4.796, 9.612, 12.874], [9.042, 0.157, 13.113], [6.285, 3.321, 18.421], [10.15, 5.696, 7.219], [5.718, 8.327, 12.519], [1.544, 3.213, 7.524], [5.978, 0.838, 9.365], [6.539, 0.26, 5.601], [0.088, 8.867, 8.921], [5.784, 6.479, 8.584], [7.687, 3.846, 7.732], [4.573, 2.698, 7.844], [4.354, 6.097, 14.145], [4.78, 7.015, 9.764], [0.469, 8.68, 7.339], [9.09, 5.178, 6.094], [5.41, 7.235, 13.682], [5.279, 3.87, 8.759], [5.5, 7.728, 11.019], [10.352, 9.984, 6.563], [0.902, 2.128, 11.639], [8.742, 9.316, 12.285], [9.738, 0.863, 8.693], [8.769, 1.43, 14.029], [5.798, 6.813, 6.976], [9.126, 5.22, 10.183], [4.536, 1.378, 8.8], [9.944, 0.983, 7.093], [3.575, 8.362, 7.425], [6.002, 5.468, 17.362], [6.461, 5.6, 6.147], [1.457, 0.304, 13.403], [6.073, 9.755, 6.818], [3.265, 0.82, 11.594], [9.519, 5.755, 8.712], [6.605, 8.215, 6.666], [3.15, 3.108, 7.183], [6.627, 10.364, 8.234], [1.504, 2.949, 9.112], [10.481, 7.232, 6.821], [4.642, 1.355, 23.99], [4.244, 2.832, 19.699], [1.14, 8.076, 25.379], [1.137, 9.33, 23.796], [8.848, 7.622, 21.582], [6.388, 5.492, 24.279], [7.072, 3.723, 15.545], [1.142, 6.605, 23.991], [6.388, 4.117, 25.749], [8.136, 9.332, 23.796], [9.889, 5.494, 24.279], [4.641, 2.825, 25.381], [8.659, 5.6, 16.977], [1.036, 3.805, 21.688], [9.868, 1.143, 20.492], [2.604, 0.94, 18.199], [8.139, 6.608, 23.989], [7.27, 8.732, 12.609], [2.896, 2.795, 21.861], [1.142, 4.079, 23.799], [1.042, 5.107, 20.052], [6.509, 10.492, 22.214], [4.564, 4.522, 18.374], [1.313, 9.176, 21.715], [2.834, 1.414, 20.371], [2.891, 1.677, 25.807], [2.889, 4.118, 25.757], [4.597, 1.391, 16.283], [8.009, 3.758, 21.646], [9.884, 1.679, 25.806], [2.891, 6.929, 25.807], [3.259, 8.168, 21.228], [6.144, 2.718, 21.524], [6.201, 3.587, 13.406], [6.385, 5.108, 22.213], [6.389, 9.369, 25.754], [8.14, 1.36, 23.98], [4.639, 6.607, 23.988], [0.86, 7.423, 21.066], [9.887, 0.242, 24.28], [4.636, 4.088, 21.705], [6.388, 6.926, 25.806], [9.889, 6.928, 25.805], [4.645, 9.332, 23.794], [4.636, 4.08, 23.798], [2.889, 0.243, 24.279], [4.988, 4.709, 14.596], [9.905, 5.156, 22.169], [1.138, 1.355, 23.996], [2.582, 6.472, 20.308], [4.641, 8.076, 25.379], [1.254, 10.284, 20.022], [2.89, 9.37, 25.748], [8.139, 2.826, 25.375], [6.13, 1.738, 19.725], [8.11, 2.053, 20.192], [8.139, 4.084, 23.793], [6.394, 1.676, 25.804], [8.138, 8.077, 25.38], [9.888, 4.12, 25.75], [6.392, 0.24, 24.278], [2.782, 5.364, 22.093], [9.998, 10.298, 22.093], [9.76, 6.206, 20.341], [4.73, 9.454, 21.67], [0.886, 6.674, 16.45], [1.139, 2.828, 25.383], [2.889, 0.074, 22.105], [2.89, 5.49, 24.284], [9.884, 9.37, 25.751], [4.431, 5.418, 20.162], [1.828, 8.19, 18.612], [2.632, 9.046, 16.538], [6.32, 8.214, 21.23], [9.125, 6.361, 13.211], [9.232, 7.594, 16.82], [1.029, 2.331, 20.16], [10.222, 1.998, 14.535], [10.452, 5.355, 13.526], [2.388, 2.382, 14.843], [8.334, 4.859, 20.04], [2.463, 7.267, 16.835], [10.01, 0.508, 18.35], [8.323, 9.932, 20.223], [8.992, 7.182, 15.057], [7.929, 8.691, 17.084], [1.378, 0.709, 16.159], [6.843, 0.622, 18.145], [5.293, 1.779, 13.075], [3.139, 3.578, 17.261], [7.853, 9.092, 21.682], [1.249, 9.881, 17.905], [8.406, 0.884, 17.286], [7.445, 4.301, 17.117], [7.65, 5.341, 13.329], [3.016, 1.925, 16.564], [9.822, 2.627, 21.938], [10.466, 9.044, 16.763], [3.316, 5.892, 12.921], [3.203, 6.192, 18.197], [8.585, 2.728, 17.453], [9.65, 7.21, 18.616], [4.678, 0.287, 20.179]]}, "structure_after_r2SCAN": {"cell_angstrom": [10.5, 10.5, 31.0], "elements": "O O O O O O O O O O Si O O Si O Si O Si Si Si O O Si O Si Si O O O O O O O O O Si Si Si Si O O O O Si Si Si Si O O O O O O Si O Si Si Si O Si Si O O O Si O O O O O O O O O Hf O O Hf O O O O Hf Hf O Hf Hf O O O O O O O Hf Hf Hf O O O Hf O O O O Hf O O O O O Hf Hf O O O O Hf O O O Hf Hf O O Hf Hf O O O Hf O Hf O O Hf Hf O Hf O Hf O O O O O W W O O O O O W O O O O O O O O W Nb Nb W O W O O O O O O O", "tags": "1111110101100110011011001100011111101000000011001010110101000101010000002122121222221111211211111221122111122212122222112121221122222111112122111111111111111111111111111111111", "positions_angstrom": [[2.375, 4.041, 11.341], [8.046, 0.867, 15.386], [8.849, 9.744, 10.684], [0.917, 10.285, 10.729], [10.247, 4.167, 10.63], [7.91, 2.606, 13.242], [4.453, 9.65, 6.955], [9.719, 8.208, 12.82], [8.537, 1.467, 6.506], [9.07, 6.391, 11.26], [3.658, 4.96, 11.553], [7.376, 3.233, 5.193], [0.946, 4.693, 7.195], [1.652, 0.709, 11.802], [5.712, 0.234, 10.826], [6.876, 3.673, 9.117], [5.668, 2.308, 6.718], [4.764, 0.571, 12.126], [1.122, 3.352, 10.636], [7.638, 4.477, 6.234], [7.626, 4.578, 10.202], [6.984, 2.109, 9.565], [7.037, 1.801, 5.978], [3.736, 7.984, 9.014], [1.082, 1.264, 14.556], [10.117, 10.146, 9.758], [4.227, 7.091, 6.607], [0.634, 2.072, 6.786], [2.06, 8.692, 7.088], [3.4, 6.64, 15.403], [5.08, 4.247, 11.812], [3.771, 5.79, 10.189], [4.788, 9.615, 12.866], [8.92, 0.165, 13.07], [6.182, 3.303, 18.36], [10.15, 5.696, 7.219], [5.669, 8.302, 12.516], [1.544, 3.213, 7.524], [5.978, 0.838, 9.365], [6.539, 0.26, 5.601], [0.088, 8.867, 8.921], [5.784, 6.479, 8.584], [7.687, 3.846, 7.732], [4.573, 2.698, 7.844], [4.29, 6.1, 14.087], [4.742, 6.973, 9.742], [0.469, 8.68, 7.339], [9.09, 5.178, 6.094], [5.35, 7.263, 13.727], [5.279, 3.87, 8.759], [5.407, 7.64, 11.056], [10.352, 9.984, 6.563], [0.862, 2.102, 11.621], [8.692, 9.311, 12.244], [9.738, 0.863, 8.693], [8.704, 1.463, 13.958], [5.798, 6.813, 6.976], [9.126, 5.219, 10.174], [4.536, 1.378, 8.8], [9.944, 0.983, 7.093], [3.575, 8.362, 7.425], [5.896, 5.44, 17.284], [6.461, 5.6, 6.147], [1.39, 0.25, 13.363], [6.073, 9.755, 6.818], [3.238, 0.815, 11.599], [9.519, 5.755, 8.712], [6.605, 8.215, 6.666], [3.15, 3.108, 7.183], [6.627, 10.364, 8.234], [1.504, 2.949, 9.112], [10.481, 7.232, 6.821], [4.553, 1.282, 23.928], [4.148, 2.8, 19.644], [1.051, 8.004, 25.317], [1.048, 9.257, 23.734], [8.75, 7.567, 21.515], [6.3, 5.419, 24.217], [6.99, 3.694, 15.486], [1.053, 6.532, 23.929], [6.299, 4.044, 25.687], [8.047, 9.259, 23.734], [9.8, 5.421, 24.217], [4.552, 2.752, 25.319], [8.561, 5.589, 16.908], [0.951, 3.764, 21.622], [9.78, 1.108, 20.438], [2.516, 0.901, 18.144], [8.05, 6.535, 23.927], [7.246, 8.648, 12.56], [2.816, 2.74, 21.812], [1.054, 4.006, 23.737], [0.958, 5.064, 19.989], [6.424, 10.436, 22.156], [4.466, 4.501, 18.309], [1.224, 9.134, 21.643], [2.753, 1.38, 20.308], [2.802, 1.604, 25.745], [2.8, 4.045, 25.695], [4.522, 1.322, 16.257], [7.928, 3.711, 21.572], [9.796, 1.606, 25.744], [2.802, 6.856, 25.745], [3.173, 8.134, 21.129], [6.054, 2.673, 21.449], [6.161, 3.61, 13.334], [6.296, 5.052, 22.153], [6.3, 9.296, 25.692], [8.051, 1.287, 23.918], [4.551, 6.534, 23.926], [0.778, 7.373, 21.018], [9.798, 0.17, 24.218], [4.549, 4.037, 21.631], [6.299, 6.853, 25.744], [9.8, 6.855, 25.743], [4.556, 9.258, 23.732], [4.548, 4.007, 23.736], [2.8, 0.17, 24.217], [4.913, 4.703, 14.529], [9.816, 5.104, 22.107], [1.05, 1.282, 23.934], [2.497, 6.428, 20.242], [4.552, 8.003, 25.317], [1.151, 10.248, 19.966], [2.801, 9.296, 25.686], [8.05, 2.754, 25.313], [6.046, 1.709, 19.638], [8.022, 2.019, 20.147], [8.05, 4.011, 23.731], [6.305, 1.602, 25.742], [8.05, 8.004, 25.318], [9.799, 4.047, 25.688], [6.303, 0.167, 24.216], [2.694, 5.312, 22.035], [9.905, 10.246, 22.039], [9.679, 6.168, 20.261], [4.641, 9.411, 21.595], [0.765, 6.693, 16.394], [1.05, 2.755, 25.321], [2.805, 0.018, 22.05], [2.801, 5.417, 24.222], [9.795, 9.297, 25.689], [4.344, 5.376, 20.103], [1.686, 8.168, 18.536], [2.5, 9.022, 16.475], [6.229, 8.182, 21.139], [9.046, 6.399, 13.161], [9.087, 7.594, 16.774], [0.948, 2.295, 20.116], [10.166, 1.984, 14.486], [10.338, 5.371, 13.533], [2.348, 2.308, 14.778], [8.255, 4.816, 19.973], [2.359, 7.242, 16.767], [9.94, 0.542, 18.309], [8.249, 9.883, 20.161], [8.874, 7.239, 15.007], [7.739, 8.613, 17.07], [1.285, 0.687, 16.108], [6.792, 0.606, 18.075], [5.28, 1.784, 13.041], [3.06, 3.527, 17.204], [7.767, 9.04, 21.612], [1.133, 9.866, 17.842], [8.346, 0.902, 17.213], [7.35, 4.29, 17.054], [7.556, 5.395, 13.281], [2.942, 1.875, 16.507], [9.741, 2.579, 21.887], [10.288, 9.082, 16.733], [3.3, 5.933, 12.824], [3.099, 6.17, 18.149], [8.501, 2.737, 17.42], [9.549, 7.191, 18.568], [4.602, 0.258, 20.125]]}, "run_times": ["melt and quench of 2 cells with the learned potential PET-MAD, 64 runs (175 atoms): 2,221 to 6,387 s each on 4 vCPUs (AMD EPYC, Intel Xeon).", "r²SCAN relaxation, 128 runs (175 atoms): 112 to 1,471 s each on 16 vCPUs (AMD EPYC, Intel Xeon).", "HSE06 single point, 4 runs (175 atoms): 628 to 1,194 s each on 16 vCPUs (AMD EPYC, Intel Xeon)."]}